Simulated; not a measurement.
{"formula": "LaSiBO5", "space_group": "P3_1", "property": "point defect", "of": {"defect": "Ge on B's site"}, "method": {"name": "HSE06 supercell at one k-point, with the atoms held where r²SCAN left them after a search in PBEsol, and corrected for its size", "program": "VASP 6.6.1, with our DFT code for the band gap and the permittivities, and pydefect 0.10.1 for the correction"}, "notes": ["Charges from +1 to −1 were calculated, in a supercell of 72 atoms whose images lie 9.6 Å apart. There, at one mean-value k-point, away from Γ, VASP relaxed eleven defect structures with PBEsol, and then, with r²SCAN, the best at each charge that the defect held. A relaxation stops, often at its first step in the second functional, once it is predicted to gain under 4 meV more in the first or 8 meV in the second, and that gain is counted. One that runs out of steps may have up to 50 meV left. The size correction (after Kumagai and Oba) uses a static permittivity of 10.4 to 11.8 by axis.", "Only the nearest neighbours are listed, so longer bonds may be left out.", "The remaining notes are on the crystal's structure and ground state.", "The gap in r²SCAN is typically 20 to 30% too narrow, by our tests."], "caution": "Some of these results are doubtful; see the notes after them.", "values": {"host_band_gap_eV": 7.18, "stable_charges": [1, -1], "transition_levels": [{"charges": "+1/-1", "above_valence_band_eV": 3.71, "below_conduction_band_eV": 3.46}]}, "structure": {"cell": {"a": 6.89, "c": 6.738}, "sites": [["La", "3a", -0.0008, 0.4093, 0], ["Si", "3a", -0.002, 0.4135, 0.5016], ["B", "3a", 0.1011, 0.1133, 0.3123], ["O", "3a", -0.0513, 0.9476, 0.4518], ["O", "3a", 0.1348, 0.6068, 0.6611], ["O", "3a", 0.1532, 0.3465, 0.361], ["O", "3a", 0.3324, 0.1414, 0.3137], ["O", "3a", 0.5458, 0.3987, 0.6716]], "relaxed_in": "r²SCAN", "starting_structure": "a measured one from the Crystallography Open Database"}, "ground_state": {"method": "r²SCAN", "program": "our DFT code", "energy_above_hull_meV_per_atom": 0, "magnetic_order": "none"}, "notes_on_the_results": {"notes": ["VASP then ran HSE06 on three of the defect's structures and on the perfect cell, with the atoms held. Those are the states that were stable in r²SCAN or might become so, and the hybrid hasn't tested any other charge. The valence-band top is the perfect cell's highest level, moved by r²SCAN's step from its k-point to the true top, and the gap of 7.2 eV is HSE06's by our DFT code.", "As the Fermi level rises through the gap, the defect's charge goes from +1 to −1. (+1/−1) lies 3.71 eV above the valence-band top and 3.46 eV below the conduction-band bottom. It takes more than one electron at once (negative U), and there the charge 0 lies 0.31 eV higher.", "Counting from the valence-band top, the study from r²SCAN's energies, in the same gap, has (+1/−1) at 3.64 eV.", "At a charge of +1, it has 4 O at 1.73 to 1.76 Å, where B had 4 O at 1.44 to 1.51 Å. At a charge of −1, it has 4 O at 1.86 to 2.20 Å, where B had 4 O at 1.44 to 1.51 Å, and lies 0.7 Å off the site, and 3 O atoms have moved 0.7 to 0.8 Å away from the defect's site.", "Much of the conduction-band bottom lies on La, whose 4f levels r²SCAN misplaces, so the defect's levels are less sure than usual.", "HSE06 often makes so wide a gap too narrow, by a few tenths of an eV or, in the widest, by over 2 eV, so levels may lie further from one edge or both than is given, and one just inside the true gap may be missed.", "The remaining notes are on the crystal's structure and ground state.", "The crystal's relaxation moved far from the starting structure."], "on_the_method": {"known_error": "Twenty donors' levels were 0.13 eV from measured ones on average, but the eight deeper than 0.1 eV were 0.3 off and the worst 1.2."}}, "run_times": {"this_property": ["Our DFT code, r²SCAN single point (24 atoms, 4×4×4 k-mesh): 14 s on 4 vCPUs (AMD EPYC).", "Our DFT code, HSE06 single point with band energies (24 atoms, 18 k-points, bands at 6 k-points): 1.7 min on 16 vCPUs (AMD EPYC).", "Our DFT code, r²SCAN single point with band energies (24 atoms, 81 k-points, bands at 4 k-points): 20 s on 4 vCPUs (AMD EPYC).", "Our DFT code, r²SCAN DFPT Γ-point phonons, permittivity and Born charges with their ground state (24 atoms, 4×4×4 k-mesh, further k-points of its own for the field's response): 64 s on 16 vCPUs (AMD EPYC).", "pydefect, finite-size charge corrections, 12 runs: 2 to 3 s each on 4 vCPUs, summing to 25 s.", "Its runs, timed or not, include those on the perfect crystal, and the semilocal search for the defect's structures."]}}